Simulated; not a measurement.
{"step": "ZrCp2Cl2* → ZrCp2Cl* + Cl*", "abbreviations": {"Cp": "cyclopentadienyl, C5H5"}, "face": "D0₂₃-ZrAl₃(110)", "about": "Part of a network of reactions for the thermal atomic layer deposition of ZrAl3 on itself. The slab was cut from the crystal at rev-vdW-DF2's lattice (a = 4.007, c = 17.296 Å), and is 8.6 Å thick, with its lowest 57% of atoms held and Al outermost. In rev-vdW-DF2 it had the lowest surface energy of 26 endings of 5 low-index faces that aren't polar, each in its smallest cell, at chemical potentials midway between those of the film's equilibria with its two neighbouring solids. In rev-vdW-DF2's tests of this slab with Cl, CO and an adatom, a finer k-mesh than the energies' moved an energy of adsorption by up to 0.03 eV (1.9%), a wider cell (where the site was the same) by 0.01 eV (0.7%), and more held layers by 0.05 eV (3.6%), where the percentages are of those energies' mean size. The film is taken to be this form of the crystal, though it may grow in another, or be amorphous.", "method": "Plane-wave PAW DFT in our DFT code. rev-vdW-DF2 made the structures and vibrations, from starts that learned potentials proposed, and r²SCAN+rVV10, optB88-vdW and RPBE are single points on those structures. optB88-vdW is close kin to rev-vdW-DF2, so their agreement shows little, and RPBE has no dispersion, so it binds large fragments too weakly. A star marks what is adsorbed. Each fragment is alone in its cell on a clean face, where a film that grows is crowded and rough. Energies are electronic, with no zero-point energy unless they say so. The slab is Al110Zr30, with its lowest 80 atoms held, in a cell of 2.45 nm² by 30 Å, with a dipole correction. Its k-mesh is 2×2 shifted for structures and 2×2 shifted for energies, which are extrapolated from a Gaussian smearing of 0.2 eV. Each energy had a search for lower electronic states. rev-vdW-DF2's also tested for a magnet, and the other methods have spin only where it found one. Wavenumbers are with the slab held still, so by the reduced mass the stretch of a bond to one of its atoms is too low, by up to about half where that atom is much the lighter. Reactants and products are each at their lowest found, and apart, from runs that aren't among those timed here. For a metal complex that any cycle doses, a whole silane, H2, O2, O3 and N2O, that is only among the forms in which it lands from the gas. Free molecules and solids were relaxed in rev-vdW-DF2 too, in cells and meshes of their own, and each method has one cutoff for them and the slab. Atoms count as bonded within 1.22 times the sum of their covalent radii plus 0.1 Å, and hollows of different stacking aren't told apart.", "search": "The learned potential PET-MAD began 18 scans and 40 guesses with the bonds half made, and refined the lowest, which it also tried at 24 other places. Another learned potential climbed from 32 copies of the lowest tops. DFT tried 4 of the lowest paths, and a lower one may exist. Moves between sites and conformers are taken to be faster than the step. One calculator jumped between all these structures, which is the likely cause of any warning on its trajectory's energy.", "known_errors": ["Against 15 barriers of small molecules on Ru, Rh, Ir and NiAl, derived from measurements (three are those of functionals that match molecular beams, one of them RPBE), the mean absolute error was 0.41 eV (46% of the mean size) in rev-vdW-DF2, 0.50 (55%) in r²SCAN+rVV10, 0.35 (39%) in optB88-vdW and 0.16 (18%) in RPBE. On average rev-vdW-DF2 put the 7 from the gas 0.56 eV (77%) too low, the 5 splittings on the surface 0.29 eV (31%) too low and the 3 recombinations 0.28 eV (22%) too high. In rev-vdW-DF2, 29 differences between them of over 0.2 eV (0.87 on average) were 58% off, and 86% had the right sign. So rev-vdW-DF2 missed our pass mark (0.2 eV and 25%, with differences under 50% off and 85% right in sign). RPBE met it. Trends between faces are barely tested. No measured case had a halogen, a precursor or a large ligand, or was on Mo or a silicide.", "In all 26 whole reactions that were checked against tabulated enthalpies (of metal halides, carbonyls and RuO₄), all four methods put the way from the gaseous precursor to the film too far uphill, by a mean 1.6 to 1.9 eV a molecule (47% to 57% of the mean size). Their spread doesn't show this error, and how it's shared among the steps is unknown.", "A random 162 steps were searched again on PET-MAD alone, about three times as hard and from another seed. In rev-vdW-DF2 its top was over 0.1 eV lower (about 14% of a typical barrier) in 24, and that much higher in 11. Only 10 of the lower ones were converged saddles that lead to the products, and those were at most 0.5 eV lower.", "As a test of the program alone, VASP made r²SCAN+rVV10 single points on the same structures for 1099 steps of smaller fragments without spin. Its barriers differed from our DFT code's by a mean 0.004 eV (0.6% of their mean size), and by at most 0.03."], "outcome": "The top is a saddle that was converged on DFT's forces, with a negative curvature along its mode. DFT relaxations from its two sides gave the structures before and after it. Those could stop at 0.05 eV/Å, so either may be a shelf and no true minimum.", "top_above_the_reactants_eV": {"r²SCAN+rVV10": 0.43, "optB88-vdW": 0.43, "RPBE": 0.84}, "top_above_the_free_molecule_eV": {"r²SCAN+rVV10": -0.61, "optB88-vdW": -0.67, "RPBE": 0.83, "signs": "differ, but only by RPBE's"}, "reaction_energy_eV": {"rev-vdW-DF2": -0.54, "r²SCAN+rVV10": -0.48, "optB88-vdW": -0.5, "RPBE": -0.3, "range": "0.24 eV, 53% of their mean size (0.06 eV without RPBE)", "signs": "agree"}, "rates": {"about": "By transition-state theory, at kT/h over the highest in free energy of the top and the two sides, with no tunnelling, diffusion or count of equivalent paths. Where two fragments meet, a constant is per site, and is to be multiplied by both coverages. The adsorbate's atoms vibrate harmonically on a rigid slab, with imaginary modes and those under 50 cm⁻¹ raised to that, which understates the entropy of what is loosely bound.", "°C": [200, 300, 400], "forward": {"rev-vdW-DF2_zero_point_change_to_the_top_eV": 0.0, "rev-vdW-DF2_prefactor_over_the_top_at_300_°C_per_s": "6.3e+11", "log10_rate_constant_per_s": {"rev-vdW-DF2": [7.6, 8.3, 8.9], "r²SCAN+rVV10": [7.2, 8.0, 8.6], "optB88-vdW": [7.3, 8.1, 8.6], "RPBE": [2.8, 4.4, 5.5], "range": [4.8, 3.9, 3.4], "range_without_RPBE": [0.4, 0.3, 0.3]}}, "backward": {"rev-vdW-DF2_zero_point_change_to_the_top_eV": 0.01, "rev-vdW-DF2_prefactor_over_the_top_at_300_°C_per_s": "8.5e+11", "log10_rate_constant_per_s": {"rev-vdW-DF2": [1.9, 3.7, 4.9], "r²SCAN+rVV10": [2.2, 3.9, 5.1], "optB88-vdW": [2.0, 3.7, 4.9], "RPBE": [-0.3, 1.8, 3.3], "range": [2.5, 2.1, 1.8], "range_without_RPBE": [0.3, 0.2, 0.2]}}, "from_the_gas": {"about": "Of an ideal gas that is trapped at every collision, and then either leaves or takes this step, on 15 sites a nm².", "collisions_per_site_and_s_at_10_Pa": [4700.0, 4300.0, 4000.0], "log10_chance_per_collision": {"rev-vdW-DF2": [-0.2, -0.9, -1.4], "r²SCAN+rVV10": [-0.2, -0.7, -1.3], "optB88-vdW": [0.0, -0.4, -0.9], "RPBE": [-15.0, -13.3, -12.1], "range": [15.0, 12.9, 11.2], "range_without_RPBE": [0.2, 0.5, 0.5]}}}, "in_rev-vdW-DF2": {"apart": {"ZrCp2Cl2*": "Cl to 1 Al (×2)", "ZrCp2Cl*": "Zr to 1 Al; Cl to 1 Al", "Cl*": "Cl to 2 Al"}, "along_the_path": {"before": {"eV_against_the_top_on_the_structures_mesh": -0.28, "parting_Zr1–Cl23_Å": 2.64, "bonded": "Cl to 1 Al (×2)"}, "top": {"eV_against_the_top_on_the_structures_mesh": 0.0, "parting_Zr1–Cl23_Å": 3.39, "bonded": "Cl to 1 Al (×2)"}, "after": {"eV_against_the_top_on_the_structures_mesh": -0.05, "parting_Zr1–Cl23_Å": 4.02, "bonded": "Zr to 1 Al; Cl to 1 Al (×2)"}}, "at_the_top": {"bonds_to_the_slab_Å": {"Cl22–Al(s)": [2.39], "Cl23–Al(s)": [2.25]}, "own_bonds_Å": {"Zr1–C2": 2.54, "Zr1–C4": 2.56, "C2–C4": 1.42, "Zr1–C6": 2.56, "C4–C6": 1.42, "Zr1–C8": 2.52, "C6–C8": 1.41, "Zr1–C10": 2.48, "C2–C10": 1.42, "C8–C10": 1.43, "Zr1–C12": 2.52, "Zr1–C14": 2.55, "C12–C14": 1.42, "Zr1–C16": 2.55, "C14–C16": 1.42, "Zr1–C18": 2.53, "C16–C18": 1.42, "Zr1–C20": 2.53, "C12–C20": 1.42, "C18–C20": 1.42, "Zr1–Cl22": 2.58}, "bader_charge_e": -0.75, "bader_charges_e": {"Zr1": 1.8, "C2": -0.16, "C4": -0.17, "C6": -0.12, "C8": -0.14, "C10": -0.16, "C12": -0.14, "C14": -0.17, "C16": -0.17, "C18": -0.14, "C20": -0.13, "Cl22": -0.8, "Cl23": -0.85}, "work_function_eV": {"clean": 4.21, "with_it": 3.65}, "largest_move_of_a_slab_atom_Å": 0.17, "wavenumbers_cm-1": "69i 31 34 38 60 72 82 90 124 140 156 166 194 222 245 254 258 267 293 315 320 583 590 592 596 782 788 798 802 810 822 828 828 830 834 879 887 899 910 1001 1005 1009 1012 1048 1051 1056 1061 1126 1127 1244 1245 1355 1357 1366 1369 1421 1423 1428 1429 3084 3088 3098 3100 3141 3146 3154 3158 3165 3173", "structure_Å": "Zr1 0.00 0.00 2.76; C2 -0.16 2.51 3.13; H3 0.46 3.18 2.54; C4 -1.48 2.09 2.84; H5 -2.07 2.36 1.96; C6 -1.92 1.26 3.90; H7 -2.89 0.78 3.98; C8 -0.86 1.14 4.83; H9 -0.91 0.60 5.77; C10 0.24 1.90 4.35; H11 1.21 2.02 4.83; C12 2.02 -0.94 3.95; H13 2.83 -0.27 4.21; C14 1.92 -1.68 2.73; H15 2.63 -1.65 1.91; C16 0.73 -2.45 2.79; H17 0.37 -3.15 2.05; C18 0.09 -2.18 4.04; H19 -0.85 -2.62 4.37; C20 0.90 -1.27 4.75; H21 0.72 -0.91 5.76; Cl22 -2.21 -1.19 2.14; Cl23 2.94 1.65 2.37; Al(s) -2.07 -0.71 -0.20; Al(s) 2.58 1.56 0.15"}}, "notes": ["ZrCp2Cl2* is taken as it lands from the gas, with no full bond from its Zr to the slab. A form with one may be much lower, and may be the one in which it lands on another face.", "Whatever has over nine atoms other than H is in a wider cell than the rest. Each energy is taken against its own cell's clean slab."], "run_times": ["a search for a fragment's poses with the learned potential PET-MAD (163 atoms): 2,046 s on 16 vCPUs (AMD EPYC).", "a search for a step's saddles with the learned potential PET-MAD (163 atoms): 3,219 s on 16 vCPUs (AMD EPYC).", "rev-vdW-DF2 search for a saddle and its ends in our DFT code, with the learned potential PET-MAD choosing the steps, 2 runs (163 atoms): 766 to 4,407 s each on 16 vCPUs (AMD EPYC, Intel Xeon).", "rev-vdW-DF2 relaxation of a slab in our DFT code (140 atoms): 65 s on 16 vCPUs (AMD EPYC).", "rev-vdW-DF2 single point on a slab in our DFT code, with a search for lower electronic states, 3 runs (140 to 163 atoms): 97 to 773 s each on 16 vCPUs (Intel Xeon).", "r²SCAN+rVV10 single point on a slab in our DFT code, with a search for lower electronic states, 2 runs (140 to 163 atoms): 175 to 581 s each on 16 vCPUs (AMD EPYC, Intel Xeon).", "optB88-vdW single point on a slab in our DFT code, with a search for lower electronic states, 2 runs (140 to 163 atoms): 56 to 237 s each on 16 vCPUs (AMD EPYC, Intel Xeon).", "RPBE single point on a slab in our DFT code, with a search for lower electronic states, 2 runs (140 to 163 atoms): 41 to 306 s each on 16 vCPUs (AMD EPYC, Intel Xeon).", "searches for saddles and their ends with a learned potential, and not DFT (163 atoms): 24 s on one shared H100.", "rev-vdW-DF2 force constants of an adsorbate by finite differences in our DFT code, 4 runs (163 atoms): 1,289 to 3,077 s each on 16 vCPUs (AMD EPYC, Intel Xeon)."]}